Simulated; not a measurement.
{"formula": "RbLiZrS3", "space_group": "Cmcm", "property": "refractive index and optical absorption", "method": {"name": "r²SCAN by independent particles, moved to HSE06's gap, without excitons, local fields, phonons or spin–orbit coupling", "program": "dft", "known_error": "In our tests on 54 crystals with direct gaps over 1.2 eV, it missed the refractive index measured below the gap by 3% on average, while Abbe numbers were about a quarter too high, and absorption near the edge was often only half the measured."}, "notes": ["The onsets share the error of HSE06's gap. In our tests on 150 semiconductors to which it gave 1 to 4 eV, HSE06 missed the measured gap by 0.3 eV on average, and was up to about 1 eV too narrow in ionic ones.", "The remaining notes are on the crystal's structure and ground state.", "The gap in r²SCAN is typically 20 to 30% too narrow, by our tests."], "structure": {"cell": {"a": 3.826, "b": 14.48, "c": 10.042}, "sites": [["Rb", "4c", 0, 0.2624, 0.25], ["Li", "4c", 0, 0.5423, 0.25], ["Zr", "4a", 0, 0, 0], ["S", "4c", 0, 0.9512, 0.25], ["S", "8f", 0, 0.383, 0.5447]], "relaxed_in": "r²SCAN", "starting_structure": "a calculated one from the Open Quantum Materials Database"}, "values": {"refractive_index_at_long_wavelengths": 2.39, "electronic_permittivity": 5.73, "refractive_index_at_589_nm": 2.65, "refractive_index_at_589_nm_by_polarisation": {"along a": 2.85, "along b": 2.37, "along c": 2.72}, "birefringence_at_long_wavelengths": 0.276, "birefringence_at_589_nm": 0.48, "abbe_number": null, "onset_of_direct_absorption_at_1_per_μm_eV": 2.47, "onset_above_band_gap_eV": 0.27, "onset_of_direct_absorption_at_10_per_μm_eV": 2.87, "direct_absorption_at_589_nm_per_μm": 0, "efficiency_of_an_ideal_solar_cell_0.5_μm_thick_by_direct_absorption_percent": 11.4}, "ground_state": {"method": "r²SCAN", "program": "dft", "energy_above_hull_meV_per_atom": 0, "magnetic_order": "none"}, "notes_on_the_results": {"notes": ["Every transition is moved up by 0.54 eV, which makes the least direct gap 2.46 eV, as in HSE06. The band gap in HSE06 is 2.20 eV, and without phonons nothing is absorbed between the two.", "The transition across r²SCAN's least direct gap, at Γ, is allowed: its Kane energy 2|p|²/m is 1.07 eV, as a mean over polarisations (3.2 along a, 0.00 along b and 0.00 along c).", "Some polarisation reaches 1 per μm at 2.46 eV, and at 2.75 eV all of them do, a spread of 0.29 eV. By axis, it is first reached at 2.46 eV along a, 2.75 eV along b and 2.60 eV along c.", "Up to 9 eV, the mean ε₂, smoothed by 0.1 eV, has peaks of 5.2 at 3.2 eV, 8.3 at 4.1 eV, 6.0 at 6.0 eV and 5.2 at 7.7 eV.", "The mean index rises by 0.3535 from 656 to 486 nm, for an Abbe number of 4.7, which doesn't count, since the crystal absorbs at or near those wavelengths.", "Sunlight (AM1.5G) offers 10.6 mA/cm² above the band gap of 2.20 eV, of which a film 500 nm thick on a mirror, with no reflection at its front, absorbs 6.6 by direct transitions. With only the radiative loss of a perfect absorber with that gap, a film's efficiency would be 11.4%."]}, "run_times": {"this_property": ["HSE06 single point with band energies (12 atoms, 48 k-points, bands at 5 k-points): 18 s on 16 vCPUs (Intel Xeon).", "r²SCAN single point with independent-particle optics (12 atoms, 81 k-points, 104 bands, k·p interpolation between the k-points): 55 s on 4 vCPUs (Intel Xeon).", "r²SCAN single point with independent-particle optics (12 atoms, 81 k-points, 1 k-point for the optics, 31 empty bands): 20 s on 4 vCPUs (Intel Xeon).", "Together these used 9.8 vCPU-minutes."]}}